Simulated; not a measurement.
{"formula": "Mg4Ga5Al2", "space_group": "P2/m", "property": "orbital make-up of the electronic states", "method": {"name": "r²SCAN, with Löwdin's projections of the states", "program": "our DFT code", "known_error": "In our tests on 61 crystals, our DFT code and VASP agreed within 0.05 eV on a centre and 1 point on a share nine times in ten, but another choice of orbitals often changes a share by 10 to 60% of itself, and typically moves a centre by 0.1 eV, or by 0.3 for an early metal's d and 0.7 for a metal's p."}, "notes": ["Our DFT code projects the states on free atoms' orbitals, made orthogonal by Löwdin's method, and our own script averages over energy, so counts and shares are approximate.", "A shell's centre is the mean energy of the middle 80% of its filled states, over all its element's atoms, and its marks are the means around their 10% and 90% points. Its count includes its share of the bonds, so a formally empty shell has one too.", "Energies are from the Fermi level, and states are counted down to −17 eV. A shell may have gaps between its marks, so its centre is a mean and needn't be a level. Weight in a distant band can pull a mark far out, and the centre too.", "Densities of states are of both spins, and are converged to about 5%, except beside narrow peaks and in dips. Those at the Fermi level are averaged over about 0.1 eV, so beside a steep edge they take in its tail.", "The rest of the states lies in shells that aren't named, such as most elements' outer s, or in no orbital, as between the atoms. Most metals' empty p shells aren't projected on, so their neighbours' counts and shares take in part of that weight."], "structure": {"cell": {"a": 7.162, "b": 3.015, "c": 9.332, "beta": 94.7}, "sites": [["Mg", "2m", 0.2074, 0, 0.5607], ["Mg", "2m", 0.3289, 0, 0.1005], ["Ga", "1b", 0, 0.5, 0], ["Ga", "2n", 0.0687, 0.5, 0.2923], ["Ga", "2n", 0.3069, 0.5, 0.8329], ["Al", "2n", 0.4387, 0.5, 0.3628]], "relaxed_in": "r²SCAN", "starting_structure": "a calculated one from the Alexandria database"}, "values": {"filled_shells": {"Ga 4s": {"electrons_per_atom": 1.3, "centre_eV": -5.93, "lower_mark_eV": -9.5, "upper_mark_eV": -1.4}, "Ga 4p": {"electrons_per_atom": 2.5, "centre_eV": -3.41, "lower_mark_eV": -7.8, "upper_mark_eV": -0.6}, "Al 3p": {"electrons_per_atom": 2.5, "centre_eV": -3.64, "lower_mark_eV": -7.8, "upper_mark_eV": -0.7}}, "states_at_the_fermi_level_per_eV_per_atom": 0.38, "mean_states_per_eV_per_atom_in_ranges_from_the_fermi_level": {"−1.5 to 0 eV": 0.36, "−0.3 to 0 eV": 0.38, "0 to 0.3 eV": 0.36, "0 to 1.5 eV": 0.35}, "shares_at_the_fermi_level_percent": {"Ga 4p": 48, "Al 3p": 20, "Ga 4s": 12, "the rest": 20}, "states_at_the_fermi_level_per_eV_per_atom_of_its_element": {"Ga 4s": 0.097, "Ga 4p": 0.41, "Al 3p": 0.42}}, "ground_state": {"method": "r²SCAN", "program": "our DFT code", "energy_above_hull_meV_per_atom": 78, "magnetic_order": "none"}, "notes_on_the_results": {"notes": ["Within 1.5 eV of the Fermi level the density of states, per eV and atom and averaged over about 0.1 eV, is highest (0.39) at −0.15 eV. Within 1.5 eV of the Fermi level it is lowest (0.32) at +0.45 eV."]}, "run_times": {"this_property": ["Our DFT code, r²SCAN single point with density of states (11 atoms, 240 k-points, 1,386-point k-mesh for the density of states): 28 s on 16 vCPUs (AMD EPYC)."]}}